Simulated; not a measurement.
{"formula": "Y5Ga3", "space_group": "C2/m", "property": "magnetic ground state among collinear orders", "method": {"name": "r²SCAN", "program": "dft", "known_error": "On metals with no moment on V to Ni or in an f shell in our tests, it told rightly whether a magnet has a net moment or is an antiferromagnet in 4 of 7, gave moments to 7 of 18 that have no magnetic order, and made weak magnets' moments several times too large. Its competing phases and elements may have used one too. Put on one zero, their energies agreed within 0.13 meV per atom in nine of ten, but about one magnetic run in fifty ended in another state."}, "notes": ["The moments are spins alone, and a site's is that within a sphere whose radius is about 0.4 of its atom's shortest bond.", "A label such as Y3 counts that element's sites, in the structure's order.", "The polarisation is averaged over about 0.1 eV."], "caution": "Some of these results are doubtful; see the notes after them.", "values": {"magnetic_order": "ferromagnetic", "kind_of_order_is_decided_in_this_method": true, "net_moment_μB_per_formula_unit": 0.42, "magnetisation_T": 0.023, "site_moments_μB": {"Y3": [0.08, 0.01], "Y4": [0.09, -0.03]}, "spin_polarisation_at_fermi_level_percent": 7, "list_of_orders": [{"order": "parallel spins", "energy_meV_per_magnetic_atom": -3.3}, {"order": "no moments", "energy_meV_per_magnetic_atom": 6.0}]}, "structure": {"cell": {"a": 8.623, "b": 14.749, "c": 6.603, "beta": 91.55}, "sites": [["Y", "4g", 0, 0.1445, 0], ["Y", "4h", 0, 0.1866, 0.5], ["Y", "4i", 0.2691, 0, 0.2824], ["Y", "8j", 0.1288, 0.3787, 0.228], ["Ga", "4i", 0.0886, 0, 0.6834], ["Ga", "8j", 0.1991, 0.2981, 0.7918]], "relaxed_in": "r²SCAN", "starting_structure": "a calculated one from the Materials Cloud three-dimensional crystals database, as copied in the data set Massive Atomic Diversity"}, "ground_state": {"method": "r²SCAN", "program": "dft", "energy_above_hull_meV_per_atom": 16}, "notes_on_the_results": {"notes": ["By their coarse meshes of k-points, the list's energies can be several meV off.", "Another structure of this formula, a measured one (COD 1528255) in space group P4/ncc, lies 6 meV per atom below the crystal.", "DFT often gives a metal weak moments that the real one lacks, so this one's may not be real.", "This is the lowest state found from seven collinear starts. The list's distances and energies, per magnetic atom, are from rougher runs with fewer k-points, on the structure relaxed from parallel spins. With the full k-points, and relaxed only where that promised a gain, the best other state lies 7.2 meV per magnetic atom higher. The atoms that count as magnetic here are 3/10 of the Y."]}}